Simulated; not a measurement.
{"formula": "Ba2Rh5Ge4", "space_group": "Fmmm", "property": "orbital make-up of the electronic states", "method": {"name": "r²SCAN, with Löwdin's projections of the states", "program": "our DFT code", "known_error": "In our tests on 61 crystals, our DFT code and VASP agreed within 0.05 eV on a centre and 1 point on a share nine times in ten, but another choice of orbitals often changes a share by 10 to 60% of itself, and typically moves a centre by 0.1 eV, or by 0.3 for an early metal's d and 0.7 for a metal's p."}, "notes": ["Our DFT code projects the states on free atoms' orbitals, made orthogonal by Löwdin's method, and our own script averages over energy, so counts and shares are approximate.", "A shell's centre is the mean energy of the middle 80% of its filled states, over all its element's atoms, and its marks are the means around their 10% and 90% points. Its count includes its share of the bonds, so a formally empty shell has one too.", "Energies are from the Fermi level, and states are counted down to −12 eV, or −17 for Ba 5p, Ge 4s and Ge 4p. A shell may have gaps between its marks, so its centre is a mean and needn't be a level. Weight in a distant band can pull a mark far out, and the centre too.", "Densities of states are of both spins, and are converged to about 5%, except beside narrow peaks and in dips. Those at the Fermi level are averaged over about 0.1 eV, so beside a steep edge they take in its tail.", "The rest of the states lies in shells that aren't named, such as most elements' outer s, or in no orbital, as between the atoms. Most metals' empty p shells aren't projected on, so their neighbours' counts and shares take in part of that weight.", "The empty d shell of Ba is projected on for the shares, and not for the counts.", "The d shell of Ba is wide enough to take in part of the neighbours' states, so its weight at the Fermi level can be too high.", "These states are calculated without spin–orbit coupling, which would split Ba 5p."], "structure": {"cell": {"a": 5.882, "b": 10.523, "c": 14.124}, "sites": [["Ba", "8i", 0, 0, 0.3685], ["Rh", "4a", 0, 0, 0], ["Rh", "8e", 0.25, 0.25, 0], ["Rh", "8f", 0.25, 0.25, 0.25], ["Ge", "16m", 0, 0.1646, 0.1272]], "relaxed_in": "r²SCAN", "starting_structure": "a calculated one from the Alexandria database"}, "values": {"filled_shells": {"Ba 5p": {"electrons_per_atom": 6.0, "centre_eV": -13.55, "lower_mark_eV": -13.9, "upper_mark_eV": -12.3}, "Rh 4d": {"electrons_per_atom": 8.5, "centre_eV": -2.72, "lower_mark_eV": -4.8, "upper_mark_eV": -1.3}, "Ge 4s": {"electrons_per_atom": 1.5, "centre_eV": -9.32, "lower_mark_eV": -10.4, "upper_mark_eV": -5.2}, "Ge 4p": {"electrons_per_atom": 2.8, "centre_eV": -3.65, "lower_mark_eV": -6.0, "upper_mark_eV": -1.0}}, "states_at_the_fermi_level_per_eV_per_atom": 0.52, "mean_states_per_eV_per_atom_in_ranges_from_the_fermi_level": {"−1.5 to 0 eV": 0.54, "−0.3 to 0 eV": 0.31, "0 to 0.3 eV": 0.51, "0 to 1.5 eV": 0.56}, "shares_at_the_fermi_level_percent": {"Rh 4d": 45, "Ge 4p": 29, "Ba 5d": 13, "Ge 4s": 5, "the rest": 9}, "states_at_the_fermi_level_per_eV_per_atom_of_its_element": {"Ba 5d": 0.36, "Rh 4d": 0.51, "Ge 4s": 0.064, "Ge 4p": 0.42}}, "ground_state": {"method": "r²SCAN", "program": "our DFT code", "energy_above_hull_meV_per_atom": 44, "magnetic_order": "none"}, "notes_on_the_results": {"notes": ["Within 1.5 eV of the Fermi level the density of states, per eV and atom and averaged over about 0.1 eV, is highest (1.36) at the lower end of that range. Within 1.5 eV of the Fermi level it is lowest (0.22) at −0.25 eV."]}, "run_times": {"this_property": ["Our DFT code, r²SCAN single point with density of states, 2 runs (11 atoms, 8×8×8 k-mesh, 14×14×14 k-mesh for the density of states): 54 to 64 s each on 16 vCPUs (AMD EPYC).", "Of these, the runs added for the analysis of the shells (methods run: r²SCAN) used 14 vCPU-minutes.", "Of these, the runs added for the analysis of the Fermi level (methods run: r²SCAN) used 17 vCPU-minutes.", "A calculation may also rest on runs that weren't added for it."]}}